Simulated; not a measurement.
{"material": "CoSi on AlGaAs₂(110)", "family": "semiconductors under one contact", "design": {"semiconductor": "AlGaAs2", "face": "(110)", "contact": "CoSi"}, "name": "CoSi on AlGaAs₂(110)", "semiconductor": "AlGaAs2", "semiconductor_face": "(110)", "contact": "CoSi", "contact_structure": "FeSi type", "contact_space_group": "P2_13", "spin": "none, so any magnetic order is left out", "terminating_element": null, "segregated_element": null, "method": "Periodic cells of alternating semiconductor and contact, each with two interfaces and its own orientation of the contact, which takes the strain. The learned potential PET-MAD chose each cell's endings and arrangement. Our DFT code then relaxed all but the semiconductor's middle in r²SCAN (PAW, 480 eV). A barrier joins r²SCAN's Fermi level to the bulk's HSE06 band edges through the electrostatic potential in that middle, with spin–orbit coupling in the valence edge. It and the interface energy are means of the cell's two interfaces. The interface energy is against the bulk semiconductor and the strained contact, whose strain energy is the learned potential's, at the chemical potentials given, and against the pure element for any added atoms. A relaxation has settled once its forces are under 0.12 eV/Å and the next step promises under 0.03 eV, or once they are under 0.35 eV/Å and two steps have gained under 0.03 eV.", "check_against_measurements": {"summary": "The calculated electron barriers were compared with 84 published values, for cleanly laid metals and a few silicides on 16 semiconductors, and their difference between two semiconductors under one contact was 0.42 eV off (root mean square), or 0.38 eV without two partly finished cases. Diamond, SiC, GaN and ZnO were then set aside, as their barriers had been 0.6 to 1.2 eV off in separate checks of changing the contact, and on the other eleven it was 0.30 eV off, against 0.58 eV for predicting none, with barriers that were 0.16 eV too low on average, and nearly 0.4 eV on ZnS, ZnTe and CdTe. The difference between two contacts on one III–V crystal was worse than predicting none, and so was that between two nitrides or other such compounds on Si or Ge. On Ge, counting a later comparison, six of the seven contacts that were calculated under 0.35 eV measure 0.49 to 0.60. The ordered alloys, InAs, GaSb, AlSb, AlP, BP, BAs, BeTe, CdSe, the polar faces of CdS, compound contacts on any of these but Si and Ge, hole barriers, interface energies and the effect of changing the face are unchecked.", "properties": {"electron barrier": {"bar": "missed, with an error in a change of 0.42 eV, against a bar of 0.40 and 1.50 for predicting no change, once two partly finished cases are counted", "least_change_taken_as_resolved": "0.45 eV"}}, "failed": {"a barrier's change between two contacts on one III–V crystal": "an error in a change of 0.22 eV, against a bar of 0.40 and 0.17 for predicting no change", "a barrier's change between two nitrides or other such compounds on Si or Ge": "an error in a change of 0.36 eV, against a bar of 0.40 and 0.26 for predicting no change"}}, "notes": ["arsenic's chemical potential is against its layers as r²SCAN relaxed them, which lie much further apart than in grey arsenic", "every interface is clean and at 0 K; the search lets the outer 3 to 4 Å of each crystal mix, which for a reactive metal can take up most or all of the contact, as that may be only 11 Å thick", "the search is short and can miss the lowest arrangement, and the barriers have no image lowering or band bending", "the k-mesh is shifted to leave out the zone's centre, so states at a band's very edge aren't sampled; a negative barrier means that the Fermi level lies in the band, and its size is rough", "VASP supplied the band edges' small steps from the k-mesh to the true extrema, and the spin–orbit shift", "AlGaAs₂ is an ordered crystal, which stands for the alloy with equal parts", "a parent compound's calculated gap is 0.2 to 0.4 eV too narrow, so this crystal's is probably narrower than the real alloy's"], "electron_barrier_eV": 1.0, "hole_barrier_eV": 0.74, "hse06_band_gap_eV": 1.74, "interface_energy_J_per_m2": 1.72, "values_are": "means over the cells", "cells_without_a_result": 0, "barrier_standard_error_eV": 0.1, "barrier_standard_error_is": "from the 0.14 eV by which such a contact's cells usually scatter", "chemical_potentials_against_the_elements_eV": {"Al": -0.71, "Ga": -0.71, "As": -0.36, "Co": -0.49, "Si": -0.49}, "cells": [{"contact_face": "(100)", "contact_strains_percent": [2.4, -3.6], "area_angstrom2": 113.8, "formula": "Al35As65Co72Ga30Si72", "electron_barrier_eV": 1.07, "hole_barrier_eV": 0.67, "interface_energy_J_per_m2": 1.7, "k_mesh": [4, 2, 1], "largest_force_eV_per_angstrom": 0.102, "relaxation_settled": true, "thickest_mixed_layer_angstrom": 0.0, "contact_atoms": 144, "contact_atoms_over_3.6_angstrom_from_the_semiconductors": 100, "structure_from_the_learned_potential": {"lattice_angstrom": [[-8.029, 5.667, 0.0], [-4.015, -11.333, 0.0], [2.499, -5.586, 39.873]], "species": ["Co", "Co", "Co", "Co", "Co", "Co", "Si", "Si", "Si", "Si", "Si", "Si", "Si", "Si", "Si", "Si", "Co", "Co", "Si", "Co", "Si", "Co", "Co", "Co", "Co", "Co", "Co", "Co", "Co", "Co", "Si", "Si", "Si", "Si", "Si", "Si", "Co", "Co", "Si", "Si", "Si", "Co", "Co", "Co", "Si", "Co", "Si", "Si", "Al", "Al", "Al", "As", "Al", "As", "As", "As", "Al", "As", "As", "As", "As", "Ga", "As", "As", "Ga", "Ga", "Ga", "Ga", "Al", "Al", "Al", "Al", "Al", "As", "As", "As", "As", "As", "Ga", "As", "Ga", "As", "Ga", "As", "Ga", "As", "Ga", "As", "Al", "Al", "Al", "Al", "Al", "As", "As", "As", "As", "As", "Ga", "As", "Ga", "As", "Ga", "As", "Ga", "As", "Ga", "As", "Al", "Al", "Al", "Al", "Al", "As", "As", "As", "As", "As", "Ga", "As", "Ga", "As", "Ga", "As", "Ga", "As", "Ga", "As", "Al", "Al", "Al", "Al", "Al", "As", "As", "As", "As", "As", "Ga", "As", "Ga", "As", "Ga", "As", "Ga", "As", "Ga", "As", "As", "As", "As", "As", "As", "Al", "Al", "Al", "Al", "Al", "Ga", "Ga", "Ga", "Ga", "As", "As", "Ga", "As", "As", "As", "As", "Al", "As", "As", "As", "Al", "As", "Al", "Al", "Al", "Si", "Si", "Co", "Co", "Co", "Co", "Si", "Si", "Si", "Si", "Co", "Co", "Si", "Si", "Si", "Si", "Si", "Si", "Co", "Co", "Co", "Co", "Co", "Co", "Co", "Co", "Co", "Co", "Si", "Si", "Si", "Co", "Si", "Si", "Si", "Co", "Si", "Si", "Si", "Si", "Si", "Si", "Co", "Co", "Co", "Co", "Co", "Co", "Co", "Co", "Co", "Co", "Co", "Co", "Si", "Si", "Si", "Si", "Si", "Si", "Si", "Si", "Si", "Si", "Si", "Si", "Co", "Co", "Co", "Co", "Co", "Co", "Co", "Co", "Co", "Co", "Co", "Co", "Si", "Si", "Si", "Si", "Si", "Si", "Si", "Si", "Si", "Si", "Si", "Si", "Co", "Co", "Co", "Co", "Co", "Co"], "cartesian_positions_angstrom": [[-7.614, 3.561, -17.134], [-3.606, -3.986, -17.115], [-9.629, -2.109, -17.11], [-5.616, -0.205, -17.106], [-7.601, -5.88, -17.101], [-5.609, -9.657, -17.092], [-5.385, -2.518, -17.045], [-1.357, -0.627, -17.038], [-7.394, 1.254, -17.041], [-7.382, -8.187, -17.012], [-9.394, -4.428, -17.02], [-3.373, -6.308, -17.006], [-1.624, -3.106, -16.271], [-3.623, -8.779, -16.224], [-5.617, -5.01, -16.211], [-9.66, -6.895, -16.212], [-9.465, 0.302, -16.209], [-7.446, -3.466, -16.205], [-3.634, 0.683, -16.197], [-11.457, -5.381, -16.201], [-7.666, -1.23, -16.202], [-3.473, -1.542, -16.201], [-5.45, 2.207, -16.195], [-5.446, -7.254, -16.16], [-0.983, -1.398, -14.954], [-7.031, 0.494, -14.928], [-8.99, -5.203, -14.917], [-4.968, -3.277, -14.914], [-6.927, -8.975, -14.868], [-2.937, -7.045, -14.863], [-9.225, -2.883, -14.752], [-5.265, -0.972, -14.734], [-7.248, 2.813, -14.746], [-3.207, -4.756, -14.725], [-1.175, 0.842, -14.684], [-7.21, -6.672, -14.618], [-11.146, -3.887, -14.157], [-9.248, 1.826, -14.14], [-2.946, -2.354, -14.136], [-6.95, -4.312, -14.099], [-5.027, 1.402, -14.045], [-5.175, 3.655, -14.034], [-5.134, -5.756, -14.027], [-7.169, -2.053, -14.023], [-4.913, -8.097, -14.015], [-3.26, -0.027, -13.905], [-8.948, -0.364, -13.882], [-10.969, -6.102, -13.832], [-2.739, 1.902, -12.402], [-5.64, -2.813, -12.36], [-10.415, -2.91, -12.152], [-4.085, -6.738, -12.176], [-1.651, -3.001, -11.986], [-7.932, -7.264, -11.983], [-8.249, -1.631, -11.962], [-3.659, -1.38, -11.931], [-6.032, 2.899, -11.885], [-7.935, 4.354, -11.756], [-6.05, -4.111, -10.207], [-5.984, 1.274, -10.07], [-1.96, 1.46, -10.066], [-8.049, -5.59, -10.145], [-10.082, -4.19, -10.042], [-1.956, -4.333, -9.983], [-8.0, -0.109, -10.024], [-4.102, -5.558, -9.993], [-3.887, -0.015, -9.878], [-8.012, 5.733, -9.83], [-5.994, 2.792, -8.074], [-6.033, -2.868, -8.07], [-6.057, -8.454, -8.053], [-1.982, -2.868, -8.018], [-10.042, -2.819, -8.026], [-8.049, -7.033, -8.094], [-4.032, -7.07, -8.052], [-8.018, -1.459, -7.99], [-4.003, -1.492, -7.969], [-8.012, 4.192, -7.96], [-8.029, -5.667, -6.022], [-6.022, 1.422, -6.022], [-8.029, 0.0, -6.022], [-10.037, -4.245, -6.022], [-4.015, -5.667, -6.022], [-6.022, -9.911, -6.022], [-4.015, 0.0, -6.022], [-6.022, -4.245, -6.022], [0.0, 0.0, -6.022], [-2.007, -4.245, -6.022], [-6.022, 2.833, -4.015], [-10.037, -2.833, -4.015], [-6.022, -8.5, -4.015], [-6.022, -2.833, -4.015], [-2.007, -2.833, -4.015], [-8.029, -7.089, -4.015], [-8.029, -1.422, -4.015], [-4.015, -7.089, -4.015], [-4.015, -1.422, -4.015], [-8.029, 4.245, -4.015], [-8.029, -5.667, -2.007], [-6.022, 1.422, -2.007], [-8.029, 0.0, -2.007], [-10.037, -4.245, -2.007], [-4.015, -5.667, -2.007], [-6.022, -9.911, -2.007], [-4.015, 0.0, -2.007], [-6.022, -4.245, -2.007], [0.0, 0.0, -2.007], [-2.007, -4.245, -2.007], [-6.022, 2.833, 0.0], [-10.037, -2.833, 0.0], [-6.022, -8.5, 0.0], [-6.022, -2.833, 0.0], [-2.007, -2.833, 0.0], [-8.029, -7.089, 0.0], [-8.029, -1.422, 0.0], [-4.015, -7.089, 0.0], [-4.015, -1.422, 0.0], [-8.029, 4.245, 0.0], [-8.029, -5.667, 2.007], [-6.022, 1.422, 2.007], [-8.029, 0.0, 2.007], [-10.037, -4.245, 2.007], [-4.015, -5.667, 2.007], [-6.022, -9.911, 2.007], [-4.015, 0.0, 2.007], [-6.022, -4.245, 2.007], [0.0, 0.0, 2.007], [-2.007, -4.245, 2.007], [-6.022, 2.833, 4.015], [-10.037, -2.833, 4.015], [-6.022, -8.5, 4.015], [-6.022, -2.833, 4.015], [-2.007, -2.833, 4.015], [-8.029, -7.089, 4.015], [-8.029, -1.422, 4.015], [-4.015, -7.089, 4.015], [-4.015, -1.422, 4.015], [-8.029, 4.245, 4.015], [-8.029, -5.667, 6.022], [-6.022, 1.422, 6.022], [-8.029, 0.0, 6.022], [-10.037, -4.245, 6.022], [-4.015, -5.667, 6.022], [-6.022, -9.911, 6.022], [-4.015, 0.0, 6.022], [-6.022, -4.245, 6.022], [0.0, 0.0, 6.022], [-2.007, -4.245, 6.022], [-8.014, -1.472, 7.966], [-4.007, -7.162, 7.96], [-8.026, -7.12, 7.996], [-8.053, 4.262, 8.048], [-4.035, -1.366, 8.095], [-6.032, 2.847, 8.029], [-10.014, -2.868, 8.019], [-2.043, -2.791, 8.054], [-6.039, -8.528, 8.064], [-5.998, -2.874, 8.073], [-8.009, 0.06, 9.846], [-3.898, -5.689, 9.867], [-0.111, 0.104, 9.987], [-8.024, -5.77, 10.032], [-10.012, -4.332, 9.987], [-1.966, -4.225, 10.059], [-4.035, 0.085, 10.139], [-6.072, 1.48, 10.053], [-5.99, -4.402, 10.061], [-2.04, 1.572, 10.203], [-7.923, -1.355, 11.757], [-6.002, -2.768, 11.86], [-3.635, -7.008, 11.92], [-3.892, -1.601, 11.971], [-8.271, -7.286, 11.979], [-9.704, -3.009, 11.992], [-8.162, 4.549, 12.141], [-6.402, 2.768, 12.159], [-5.605, -8.464, 12.348], [-2.669, -3.754, 12.408], [-6.959, -0.45, 13.835], [-8.925, -6.05, 13.916], [-3.238, -5.723, 13.914], [-7.11, -7.725, 14.011], [-5.162, -1.995, 14.016], [-1.088, -0.109, 14.025], [-8.934, 3.219, 14.039], [-4.989, -4.279, 14.058], [-2.927, 1.338, 14.081], [-2.948, -8.056, 14.158], [-9.225, -3.838, 14.147], [-7.134, 1.782, 14.166], [-3.12, -1.091, 14.598], [-9.134, 0.749, 14.669], [-7.19, -2.978, 14.692], [-11.144, -4.87, 14.708], [-5.134, 2.65, 14.709], [-5.18, -6.746, 14.712], [-2.911, -3.341, 14.888], [-6.949, 4.224, 14.92], [-4.942, -9.008, 14.932], [-4.944, 0.413, 14.93], [-6.985, -5.222, 14.94], [-9.013, -1.447, 14.988], [-8.546, -6.999, 16.15], [-6.534, -1.33, 16.155], [-4.514, -5.086, 16.194], [-2.493, 0.546, 16.199], [-4.743, -2.769, 16.194], [-0.727, -0.901, 16.203], [-2.758, -6.53, 16.218], [-8.54, 2.447, 16.219], [-6.763, -8.452, 16.212], [-6.747, 0.977, 16.249], [-8.772, -4.672, 16.257], [-10.564, -3.208, 16.276], [-6.493, 3.449, 17.011], [-4.479, -0.33, 17.011], [-6.499, -5.985, 17.019], [-2.473, -4.101, 17.03], [-8.497, -2.209, 17.043], [-4.493, -9.771, 17.049], [-2.658, -1.865, 17.117], [-4.681, -7.515, 17.125], [-4.657, 1.916, 17.127], [-6.665, -3.74, 17.13], [-10.692, -5.642, 17.136], [-8.68, 0.036, 17.145], [-5.111, -2.012, 18.368], [-7.126, -7.68, 18.37], [-3.114, -5.788, 18.39], [-7.114, 1.762, 18.389], [-1.097, -0.136, 18.386], [-9.13, -3.91, 18.401], [-4.883, -4.328, 18.421], [-2.872, 1.329, 18.422], [-10.913, -2.434, 18.442], [-6.883, -0.558, 18.411], [-8.892, 3.222, 18.426], [-8.899, -6.23, 18.415], [-7.154, -3.022, 19.241], [-5.145, 2.643, 19.243], [-5.154, -6.8, 19.244], [-9.162, 0.757, 19.254], [-3.135, -1.136, 19.239], [-11.17, -4.916, 19.253], [-2.952, -3.376, 19.319], [-4.965, -9.043, 19.321], [-8.978, -1.484, 19.324], [-4.958, 0.401, 19.314], [-6.966, 4.177, 19.324], [-6.973, -5.267, 19.313], [-6.524, -1.324, 20.563], [-8.533, -6.997, 20.574], [-4.521, -5.103, 20.57], [-8.526, 2.451, 20.578], [-2.507, 0.56, 20.572], [-10.543, -3.215, 20.576], [-4.746, -2.787, 20.615], [-6.758, -8.458, 20.627], [-2.743, -6.562, 20.633], [-6.752, 0.989, 20.635], [-0.729, -0.903, 20.636], [-8.766, -4.684, 20.629], [-4.476, -0.32, 21.444], [-6.494, -5.99, 21.446], [-2.474, -4.094, 21.453], [-6.489, 3.452, 21.461], [-4.485, -9.767, 21.453], [-8.501, -2.203, 21.446], [-6.684, -3.745, 21.485], [-4.67, 1.92, 21.504], [-4.679, -7.521, 21.502], [-8.688, 0.038, 21.511], [-2.656, -1.857, 21.506], [-10.691, -5.644, 21.515]]}, "structure_relaxed_in_r2scan": {"lattice_angstrom": [[-8.029, 5.667, 0.0], [-4.015, -11.333, 0.0], [2.511, -5.589, 39.898]], "species": ["Co", "Co", "Co", "Co", "Co", "Co", "Si", "Si", "Si", "Si", "Si", "Si", "Si", "Si", "Si", "Si", "Co", "Co", "Si", "Co", "Si", "Co", "Co", "Co", "Co", "Co", "Co", "Co", "Co", "Co", "Si", "Si", "Si", "Si", "Si", "Si", "Co", "Co", "Si", "Si", "Si", "Co", "Co", "Co", "Si", "Co", "Si", "Si", "Al", "Al", "Al", "As", "Al", "As", "As", "As", "Al", "As", "As", "As", "As", "Ga", "As", "As", "Ga", "Ga", "Ga", "Ga", "Al", "Al", "Al", "Al", "Al", "As", "As", "As", "As", "As", "Ga", "As", "Ga", "As", "Ga", "As", "Ga", "As", "Ga", "As", "Al", "Al", "Al", "Al", "Al", "As", "As", "As", "As", "As", "Ga", "As", "Ga", "As", "Ga", "As", "Ga", "As", "Ga", "As", "Al", "Al", "Al", "Al", "Al", "As", "As", "As", "As", "As", "Ga", "As", "Ga", "As", "Ga", "As", "Ga", "As", "Ga", "As", "Al", "Al", "Al", "Al", "Al", "As", "As", "As", "As", "As", "Ga", "As", "Ga", "As", "Ga", "As", "Ga", "As", "Ga", "As", "As", "As", "As", "As", "As", "Al", "Al", "Al", "Al", "Al", "Ga", "Ga", "Ga", "Ga", "As", "As", "Ga", "As", "As", "As", "As", "Al", "As", "As", "As", "Al", "As", "Al", "Al", "Al", "Si", "Si", "Co", "Co", "Co", "Co", "Si", "Si", "Si", "Si", "Co", "Co", "Si", "Si", "Si", "Si", "Si", "Si", "Co", "Co", "Co", "Co", "Co", "Co", "Co", "Co", "Co", "Co", "Si", "Si", "Si", "Co", "Si", "Si", "Si", "Co", "Si", "Si", "Si", "Si", "Si", "Si", "Co", "Co", "Co", "Co", "Co", "Co", "Co", "Co", "Co", "Co", "Co", "Co", "Si", "Si", "Si", "Si", "Si", "Si", "Si", "Si", "Si", "Si", "Si", "Si", "Co", "Co", "Co", "Co", "Co", "Co", "Co", "Co", "Co", "Co", "Co", "Co", "Si", "Si", "Si", "Si", "Si", "Si", "Si", "Si", "Si", "Si", "Si", "Si", "Co", "Co", "Co", "Co", "Co", "Co"], "cartesian_positions_angstrom": [[-7.63, 3.572, -17.134], [-3.615, -3.986, -17.099], [-9.635, -2.104, -17.11], [-5.621, -0.2, -17.102], [-7.614, -5.87, -17.084], [-5.609, -9.656, -17.092], [-5.391, -2.519, -17.042], [-1.368, -0.619, -17.064], [-7.399, 1.259, -17.058], [-7.381, -8.181, -17.028], [-9.402, -4.424, -17.032], [-3.378, -6.303, -17.03], [-1.633, -3.116, -16.285], [-3.625, -8.789, -16.245], [-5.612, -5.024, -16.204], [-9.668, -6.904, -16.216], [-9.457, 0.298, -16.224], [-7.435, -3.477, -16.178], [-3.637, 0.672, -16.212], [-11.455, -5.388, -16.212], [-7.665, -1.235, -16.218], [-3.465, -1.55, -16.18], [-5.447, 2.203, -16.178], [-5.436, -7.265, -16.152], [-0.986, -1.407, -14.984], [-7.037, 0.486, -14.946], [-8.999, -5.221, -14.912], [-4.978, -3.284, -14.871], [-6.937, -8.989, -14.878], [-2.926, -7.072, -14.891], [-9.221, -2.9, -14.74], [-5.281, -0.966, -14.751], [-7.261, 2.806, -14.757], [-3.21, -4.771, -14.726], [-1.194, 0.828, -14.694], [-7.228, -6.679, -14.67], [-11.141, -3.918, -14.169], [-9.244, 1.817, -14.142], [-2.934, -2.37, -14.131], [-6.946, -4.325, -14.093], [-5.033, 1.396, -14.055], [-5.168, 3.639, -14.029], [-5.136, -5.812, -13.997], [-7.179, -2.071, -14.024], [-4.863, -8.123, -14.049], [-3.258, -0.044, -13.921], [-8.943, -0.375, -13.915], [-10.987, -6.149, -13.868], [-2.716, 1.872, -12.426], [-5.676, -2.812, -12.34], [-10.476, -2.89, -12.163], [-4.087, -6.707, -12.124], [-1.635, -2.975, -11.992], [-7.87, -7.273, -11.988], [-8.288, -1.623, -11.972], [-3.679, -1.386, -11.926], [-5.975, 2.896, -11.873], [-7.895, 4.349, -11.753], [-6.07, -4.09, -10.183], [-5.969, 1.275, -10.052], [-1.952, 1.455, -10.067], [-8.066, -5.599, -10.14], [-10.088, -4.176, -10.053], [-1.947, -4.305, -9.98], [-8.002, -0.098, -10.028], [-4.097, -5.516, -9.979], [-3.876, -0.018, -9.865], [-8.003, 5.734, -9.818], [-5.986, 2.799, -8.068], [-6.039, -2.85, -8.056], [-6.047, -8.453, -8.056], [-1.972, -2.858, -8.016], [-10.043, -2.812, -8.029], [-8.042, -7.03, -8.087], [-4.029, -7.055, -8.047], [-8.022, -1.441, -7.99], [-3.999, -1.489, -7.962], [-8.004, 4.198, -7.956], [-8.029, -5.667, -6.022], [-6.022, 1.422, -6.022], [-8.029, 0.0, -6.022], [-10.037, -4.245, -6.022], [-4.015, -5.667, -6.022], [-6.022, -9.911, -6.022], [-4.015, 0.0, -6.022], [-6.022, -4.245, -6.022], [0.0, 0.0, -6.022], [-2.007, -4.245, -6.022], [-6.022, 2.833, -4.015], [-10.037, -2.833, -4.015], [-6.022, -8.5, -4.015], [-6.022, -2.833, -4.015], [-2.007, -2.833, -4.015], [-8.029, -7.089, -4.015], [-8.029, -1.422, -4.015], [-4.015, -7.089, -4.015], [-4.015, -1.422, -4.015], [-8.029, 4.245, -4.015], [-8.029, -5.667, -2.007], [-6.022, 1.422, -2.007], [-8.029, 0.0, -2.007], [-10.037, -4.245, -2.007], [-4.015, -5.667, -2.007], [-6.022, -9.911, -2.007], [-4.015, 0.0, -2.007], [-6.022, -4.245, -2.007], [0.0, 0.0, -2.007], [-2.007, -4.245, -2.007], [-6.022, 2.833, 0.0], [-10.037, -2.833, 0.0], [-6.022, -8.5, 0.0], [-6.022, -2.833, 0.0], [-2.007, -2.833, 0.0], [-8.029, -7.089, 0.0], [-8.029, -1.422, 0.0], [-4.015, -7.089, 0.0], [-4.015, -1.422, 0.0], [-8.029, 4.245, 0.0], [-8.029, -5.667, 2.007], [-6.022, 1.422, 2.007], [-8.029, 0.0, 2.007], [-10.037, -4.245, 2.007], [-4.015, -5.667, 2.007], [-6.022, -9.911, 2.007], [-4.015, 0.0, 2.007], [-6.022, -4.245, 2.007], [0.0, 0.0, 2.007], [-2.007, -4.245, 2.007], [-6.022, 2.833, 4.015], [-10.037, -2.833, 4.015], [-6.022, -8.5, 4.015], [-6.022, -2.833, 4.015], [-2.007, -2.833, 4.015], [-8.029, -7.089, 4.015], [-8.029, -1.422, 4.015], [-4.015, -7.089, 4.015], [-4.015, -1.422, 4.015], [-8.029, 4.245, 4.015], [-8.029, -5.667, 6.022], [-6.022, 1.422, 6.022], [-8.029, 0.0, 6.022], [-10.037, -4.245, 6.022], [-4.015, -5.667, 6.022], [-6.022, -9.911, 6.022], [-4.015, 0.0, 6.022], [-6.022, -4.245, 6.022], [0.0, 0.0, 6.022], [-2.007, -4.245, 6.022], [-8.01, -1.467, 7.96], [-4.003, -7.158, 7.956], [-8.03, -7.1, 7.994], [-8.05, 4.276, 8.043], [-4.033, -1.358, 8.091], [-6.031, 2.855, 8.031], [-10.008, -2.862, 8.019], [-2.038, -2.785, 8.051], [-6.046, -8.509, 8.051], [-5.993, -2.865, 8.068], [-8.001, 0.062, 9.83], [-3.893, -5.684, 9.854], [-0.126, 0.146, 9.964], [-8.03, -5.757, 10.034], [-10.014, -4.309, 9.988], [-1.963, -4.222, 10.05], [-4.052, 0.086, 10.141], [-6.08, 1.501, 10.061], [-5.982, -4.395, 10.048], [-2.066, 1.601, 10.188], [-7.898, -1.341, 11.754], [-5.959, -2.745, 11.835], [-3.647, -7.011, 11.92], [-3.848, -1.598, 11.968], [-8.307, -7.259, 11.981], [-9.674, -2.987, 12.001], [-8.128, 4.616, 12.117], [-6.433, 2.8, 12.172], [-5.647, -8.452, 12.342], [-2.62, -3.767, 12.423], [-7.006, -0.463, 13.869], [-8.932, -6.034, 13.929], [-3.252, -5.703, 13.917], [-7.124, -7.712, 14.016], [-5.17, -1.992, 14.02], [-1.087, -0.12, 13.991], [-8.921, 3.22, 14.054], [-5.013, -4.272, 14.064], [-2.924, 1.349, 14.095], [-2.944, -8.055, 14.145], [-9.223, -3.815, 14.153], [-7.141, 1.786, 14.167], [-3.122, -1.1, 14.614], [-9.14, 0.734, 14.692], [-7.193, -2.991, 14.703], [-11.126, -4.879, 14.702], [-5.127, 2.634, 14.702], [-5.186, -6.741, 14.714], [-2.941, -3.358, 14.892], [-6.95, 4.212, 14.929], [-4.932, -9.011, 14.896], [-4.949, 0.391, 14.917], [-6.984, -5.233, 14.955], [-9.01, -1.457, 15.011], [-8.536, -7.001, 16.137], [-6.524, -1.334, 16.141], [-4.492, -5.087, 16.175], [-2.472, 0.54, 16.178], [-4.743, -2.774, 16.206], [-0.72, -0.91, 16.218], [-2.758, -6.541, 16.236], [-8.536, 2.442, 16.205], [-6.751, -8.456, 16.214], [-6.741, 0.972, 16.251], [-8.775, -4.673, 16.258], [-10.568, -3.202, 16.267], [-6.48, 3.443, 17.018], [-4.468, -0.333, 17.012], [-6.497, -5.99, 17.027], [-2.466, -4.103, 17.041], [-8.489, -2.218, 17.056], [-4.49, -9.771, 17.049], [-2.652, -1.861, 17.108], [-4.686, -7.517, 17.111], [-4.659, 1.914, 17.107], [-6.664, -3.738, 17.12], [-10.693, -5.644, 17.117], [-8.675, 0.039, 17.128], [-5.114, -2.02, 18.378], [-7.127, -7.695, 18.382], [-3.12, -5.798, 18.406], [-7.121, 1.75, 18.396], [-1.1, -0.14, 18.398], [-9.136, -3.923, 18.416], [-4.877, -4.331, 18.432], [-2.867, 1.328, 18.431], [-10.908, -2.436, 18.455], [-6.88, -0.562, 18.426], [-8.889, 3.222, 18.438], [-8.892, -6.232, 18.428], [-7.148, -3.03, 19.248], [-5.138, 2.636, 19.246], [-5.145, -6.809, 19.252], [-9.156, 0.75, 19.258], [-3.127, -1.141, 19.244], [-11.162, -4.922, 19.258], [-2.933, -3.378, 19.313], [-4.948, -9.05, 19.321], [-8.954, -1.49, 19.318], [-4.938, 0.396, 19.304], [-6.946, 4.169, 19.311], [-6.952, -5.274, 19.309], [-6.517, -1.324, 20.586], [-8.526, -6.996, 20.595], [-4.512, -5.101, 20.59], [-8.519, 2.457, 20.599], [-2.5, 0.561, 20.594], [-10.536, -3.212, 20.601], [-4.742, -2.791, 20.626], [-6.754, -8.464, 20.638], [-2.741, -6.568, 20.645], [-6.751, 0.986, 20.64], [-0.726, -0.903, 20.649], [-8.768, -4.689, 20.642], [-4.475, -0.321, 21.444], [-6.489, -5.992, 21.45], [-2.474, -4.094, 21.458], [-6.493, 3.454, 21.464], [-4.481, -9.772, 21.461], [-8.505, -2.206, 21.454], [-6.692, -3.746, 21.493], [-4.679, 1.918, 21.509], [-4.686, -7.529, 21.516], [-8.701, 0.037, 21.521], [-2.665, -1.86, 21.522], [-10.706, -5.644, 21.524]]}}, {"contact_face": "(100)", "contact_strains_percent": [2.4, -3.6], "area_angstrom2": 113.8, "formula": "Al35As65Co72Ga30Si72", "electron_barrier_eV": 0.94, "hole_barrier_eV": 0.8, "interface_energy_J_per_m2": 1.74, "rough_electron_barriers_at_the_semiconductors_upper_and_lower_faces_from_the_field_in_its_middle_eV": [0.89, 0.99], "k_mesh": [4, 2, 1], "largest_force_eV_per_angstrom": 0.079, "relaxation_settled": true, "thickest_mixed_layer_angstrom": 0.0, "contact_atoms": 144, "contact_atoms_over_3.6_angstrom_from_the_semiconductors": 101, "structure_from_the_learned_potential": {"lattice_angstrom": [[-8.029, 5.667, 0.0], [-4.015, -11.333, 0.0], [1.924, 2.277, 39.883]], "species": ["Co", "Co", "Co", "Co", "Co", "Co", "Si", "Si", "Si", "Si", "Si", "Si", "Si", "Si", "Co", "Co", "Si", "Co", "Si", "Si", "Co", "Si", "Co", "Co", "Co", "Co", "Co", "Co", "Si", "Co", "Co", "Si", "Si", "Si", "Si", "Si", "Si", "Co", "Co", "Si", "Si", "Co", "Co", "Co", "Si", "Co", "Si", "Si", "Al", "As", "Al", "Al", "Al", "As", "As", "As", "Al", "As", "As", "As", "As", "As", "Ga", "Ga", "Ga", "As", "Ga", "Ga", "Al", "Al", "Al", "Al", "Al", "As", "As", "As", "As", "As", "Ga", "As", "Ga", "As", "Ga", "As", "Ga", "As", "Ga", "As", "Al", "Al", "Al", "Al", "Al", "As", "As", "As", "As", "As", "Ga", "As", "Ga", "As", "Ga", "As", "Ga", "As", "Ga", "As", "Al", "Al", "Al", "Al", "Al", "As", "As", "As", "As", "As", "Ga", "As", "Ga", "As", "Ga", "As", "Ga", "As", "Ga", "As", "Al", "Al", "Al", "Al", "Al", "As", "As", "As", "As", "As", "Ga", "As", "Ga", "As", "Ga", "As", "Ga", "As", "Ga", "As", "As", "As", "As", "As", "As", "Al", "Al", "Al", "Al", "Al", "Ga", "Ga", "Ga", "Ga", "As", "Ga", "As", "As", "As", "As", "As", "Al", "As", "As", "As", "Al", "Al", "Al", "As", "Al", "Si", "Si", "Co", "Si", "Co", "Co", "Si", "Co", "Co", "Co", "Si", "Si", "Si", "Si", "Si", "Si", "Co", "Si", "Co", "Si", "Co", "Co", "Co", "Co", "Co", "Co", "Co", "Si", "Si", "Co", "Co", "Si", "Co", "Si", "Si", "Si", "Si", "Si", "Si", "Si", "Si", "Si", "Co", "Co", "Co", "Co", "Co", "Co", "Co", "Co", "Co", "Co", "Co", "Co", "Si", "Si", "Si", "Si", "Si", "Si", "Si", "Si", "Si", "Si", "Si", "Si", "Co", "Co", "Co", "Co", "Co", "Co", "Co", "Co", "Co", "Co", "Co", "Co", "Si", "Si", "Si", "Si", "Si", "Si", "Si", "Si", "Si", "Si", "Si", "Si", "Co", "Co", "Co", "Co", "Co", "Co"], "cartesian_positions_angstrom": [[-5.141, -6.602, -17.152], [-3.135, -0.93, -17.132], [-9.154, 0.953, -17.134], [-7.152, -2.812, -17.138], [-11.174, -4.737, -17.107], [-5.139, 2.825, -17.102], [-6.681, -8.286, -17.063], [-2.7, -6.401, -17.065], [-4.706, -2.612, -17.05], [-8.713, -4.508, -17.049], [-6.691, 1.145, -16.998], [-0.67, -0.753, -16.995], [-2.043, -2.858, -16.215], [-6.057, -4.726, -16.227], [-3.735, -4.591, -16.221], [-7.703, -6.441, -16.228], [-8.06, -0.943, -16.214], [-9.774, -2.706, -16.218], [-4.044, -8.507, -16.211], [-4.051, 0.929, -16.197], [-1.699, 1.082, -16.198], [-10.069, -6.617, -16.18], [-7.698, 2.966, -16.152], [-5.707, -0.769, -16.161], [-3.865, -2.282, -14.995], [-9.908, -0.381, -14.995], [-5.84, -7.929, -14.972], [-7.884, -4.154, -14.966], [-4.226, 3.187, -14.884], [-7.868, 5.28, -14.826], [-5.826, 1.484, -14.78], [-6.304, -2.487, -14.771], [-2.388, -0.587, -14.751], [-8.344, 1.266, -14.688], [-10.28, -4.377, -14.67], [-4.312, -6.245, -14.65], [-8.906, -2.238, -14.132], [-1.285, -2.447, -14.075], [-5.284, -4.297, -14.072], [-2.914, -4.174, -14.062], [-4.891, -9.833, -14.055], [-9.216, -6.27, -14.064], [-3.209, 1.403, -14.034], [-7.282, -0.601, -14.042], [-6.833, 3.359, -14.005], [-3.232, -8.107, -13.991], [-6.851, -5.99, -13.962], [-4.824, -0.401, -13.83], [-4.998, 2.098, -12.487], [-8.142, 4.522, -12.427], [-6.281, -8.53, -12.226], [-5.995, -3.203, -12.058], [-2.273, -2.668, -12.003], [-8.145, -6.863, -11.991], [-4.159, -7.224, -11.958], [-7.872, -1.554, -11.932], [-10.086, -2.799, -11.89], [-4.314, -1.443, -11.707], [-5.99, 1.532, -10.2], [-1.982, -4.213, -10.112], [-2.087, 1.453, -10.084], [-10.046, -4.299, -10.006], [-7.965, 0.068, -10.092], [-3.953, -5.679, -10.044], [-0.078, 0.068, -10.063], [-6.008, -4.362, -9.935], [-8.038, -5.682, -9.893], [-4.082, 0.053, -9.843], [-6.032, 2.828, -8.084], [-2.009, -2.856, -8.042], [-5.991, -8.521, -8.043], [-10.026, -2.822, -8.019], [-6.038, -2.835, -8.02], [-8.047, 4.24, -8.091], [-8.02, -1.386, -8.068], [-3.992, -7.096, -8.029], [-8.027, -7.151, -7.972], [-4.021, -1.46, -7.955], [-8.029, -5.667, -6.022], [-6.022, 1.422, -6.022], [-8.029, 0.0, -6.022], [-10.037, -4.245, -6.022], [-4.015, -5.667, -6.022], [-6.022, -9.911, -6.022], [-4.015, 0.0, -6.022], [-6.022, -4.245, -6.022], [0.0, 0.0, -6.022], [-2.007, -4.245, -6.022], [-6.022, 2.833, -4.015], [-10.037, -2.833, -4.015], [-6.022, -8.5, -4.015], [-6.022, -2.833, -4.015], [-2.007, -2.833, -4.015], [-8.029, -7.089, -4.015], [-8.029, -1.422, -4.015], [-4.015, -7.089, -4.015], [-4.015, -1.422, -4.015], [-8.029, 4.245, -4.015], [-8.029, -5.667, -2.007], [-6.022, 1.422, -2.007], [-8.029, 0.0, -2.007], [-10.037, -4.245, -2.007], [-4.015, -5.667, -2.007], [-6.022, -9.911, -2.007], [-4.015, 0.0, -2.007], [-6.022, -4.245, -2.007], [0.0, 0.0, -2.007], [-2.007, -4.245, -2.007], [-6.022, 2.833, 0.0], [-10.037, -2.833, 0.0], [-6.022, -8.5, 0.0], [-6.022, -2.833, 0.0], [-2.007, -2.833, 0.0], [-8.029, -7.089, 0.0], [-8.029, -1.422, 0.0], [-4.015, -7.089, 0.0], [-4.015, -1.422, 0.0], [-8.029, 4.245, 0.0], [-8.029, -5.667, 2.007], [-6.022, 1.422, 2.007], [-8.029, 0.0, 2.007], [-10.037, -4.245, 2.007], [-4.015, -5.667, 2.007], [-6.022, -9.911, 2.007], [-4.015, 0.0, 2.007], [-6.022, -4.245, 2.007], [0.0, 0.0, 2.007], [-2.007, -4.245, 2.007], [-6.022, 2.833, 4.015], [-10.037, -2.833, 4.015], [-6.022, -8.5, 4.015], [-6.022, -2.833, 4.015], [-2.007, -2.833, 4.015], [-8.029, -7.089, 4.015], [-8.029, -1.422, 4.015], [-4.015, -7.089, 4.015], [-4.015, -1.422, 4.015], [-8.029, 4.245, 4.015], [-8.029, -5.667, 6.022], [-6.022, 1.422, 6.022], [-8.029, 0.0, 6.022], [-10.037, -4.245, 6.022], [-4.015, -5.667, 6.022], [-6.022, -9.911, 6.022], [-4.015, 0.0, 6.022], [-6.022, -4.245, 6.022], [0.0, 0.0, 6.022], [-2.007, -4.245, 6.022], [-4.022, -7.12, 7.964], [-4.022, -1.475, 7.981], [-8.011, 4.232, 8.022], [-8.021, -7.056, 8.07], [-8.053, -1.434, 8.086], [-6.036, -8.5, 8.017], [-6.014, 2.844, 8.015], [-1.986, -2.847, 8.038], [-10.046, -2.863, 8.043], [-6.037, -2.845, 8.09], [-4.088, -5.605, 9.854], [-4.033, 0.019, 9.888], [-8.127, 0.065, 10.044], [-7.973, 5.639, 10.034], [-1.986, 1.316, 9.938], [-7.97, -5.619, 10.106], [-6.062, 1.378, 10.008], [-2.093, -4.204, 10.081], [-10.016, -4.231, 10.105], [-6.004, -4.137, 10.213], [-4.271, -7.095, 11.726], [-6.11, 2.894, 11.885], [-7.872, -7.265, 11.939], [-4.135, -1.178, 11.975], [-8.234, 4.173, 12.028], [-10.285, -2.7, 12.004], [-5.96, -8.867, 12.073], [-2.291, -2.869, 12.228], [-8.118, -1.175, 12.42], [-5.005, -3.526, 12.494], [-4.826, -6.07, 13.836], [-2.818, -0.34, 13.939], [-7.249, 3.161, 13.989], [-6.847, -2.353, 14.018], [-5.201, -0.68, 14.046], [-3.192, -4.302, 14.018], [-8.887, 1.481, 14.037], [-7.268, -6.308, 14.076], [-5.276, -10.009, 14.065], [-9.261, -2.495, 14.075], [-10.895, -4.174, 14.084], [-4.886, 3.418, 14.123], [-8.182, 5.102, 14.689], [-6.153, 1.28, 14.711], [-8.193, -4.402, 14.743], [-10.242, -0.569, 14.754], [-5.797, -4.175, 14.782], [-6.133, -8.114, 14.806], [-7.856, -0.412, 14.824], [-4.092, -2.455, 14.898], [-3.821, 1.499, 14.941], [-1.794, -2.264, 14.952], [-3.807, -7.948, 14.978], [-9.871, -6.062, 14.996], [-7.968, 1.848, 16.168], [-5.992, -1.935, 16.179], [-3.986, -5.68, 16.175], [-6.405, -5.896, 16.19], [-4.405, -0.245, 16.202], [-1.945, -0.025, 16.205], [-9.965, -3.797, 16.216], [-2.395, -4.02, 16.22], [-7.985, -7.583, 16.234], [-4.414, -9.686, 16.233], [-6.445, 3.532, 16.237], [-8.408, -2.128, 16.227], [-7.03, -0.013, 17.02], [-5.034, -3.795, 17.029], [-3.02, 1.881, 17.052], [-0.998, -1.884, 17.057], [-3.023, -7.544, 17.058], [-9.041, -5.665, 17.079], [-9.374, -0.172, 17.094], [-5.384, 1.717, 17.11], [-7.366, -3.954, 17.108], [-5.379, -7.712, 17.126], [-11.398, -5.823, 17.139], [-3.358, -2.056, 17.132], [-7.223, -6.214, 18.38], [-5.221, -9.993, 18.386], [-7.232, 3.217, 18.388], [-5.226, -0.558, 18.367], [-3.214, -4.332, 18.367], [-9.232, -2.438, 18.378], [-4.778, 3.435, 18.433], [-2.768, -0.335, 18.428], [-8.792, 1.543, 18.417], [-6.787, -2.234, 18.421], [-4.779, -6.004, 18.424], [-10.795, -4.114, 18.439], [-6.153, -8.124, 19.266], [-8.156, 5.096, 19.272], [-6.151, 1.311, 19.259], [-4.146, -2.463, 19.26], [-10.165, -0.57, 19.251], [-8.158, -4.348, 19.263], [-9.822, -6.077, 19.324], [-3.805, 1.481, 19.309], [-1.792, -2.299, 19.305], [-7.819, -0.412, 19.301], [-5.813, -4.187, 19.307], [-3.802, -7.962, 19.312], [-7.967, -7.574, 20.575], [-1.948, -0.018, 20.567], [-7.971, 1.865, 20.56], [-5.965, -1.907, 20.56], [-3.952, -5.689, 20.558], [-9.971, -3.803, 20.578], [-6.405, 3.546, 20.636], [-4.404, -0.228, 20.624], [-2.394, -4.01, 20.619], [-8.42, -2.121, 20.637], [-6.413, -5.894, 20.636], [-4.394, -9.674, 20.636], [-9.045, -5.67, 21.488], [-3.025, 1.893, 21.473], [-1.016, -1.888, 21.461], [-7.043, 0.002, 21.46], [-5.031, -3.773, 21.455], [-3.024, -7.563, 21.469], [-5.364, 1.733, 21.501], [-3.365, -2.047, 21.486], [-9.393, -0.173, 21.487], [-7.388, -3.944, 21.506], [-5.375, -7.714, 21.499], [-11.383, -5.826, 21.511]]}, "structure_relaxed_in_r2scan": {"lattice_angstrom": [[-8.029, 5.667, 0.0], [-4.015, -11.333, 0.0], [1.938, 2.258, 39.908]], "species": ["Co", "Co", "Co", "Co", "Co", "Co", "Si", "Si", "Si", "Si", "Si", "Si", "Si", "Si", "Co", "Co", "Si", "Co", "Si", "Si", "Co", "Si", "Co", "Co", "Co", "Co", "Co", "Co", "Si", "Co", "Co", "Si", "Si", "Si", "Si", "Si", "Si", "Co", "Co", "Si", "Si", "Co", "Co", "Co", "Si", "Co", "Si", "Si", "Al", "As", "Al", "Al", "Al", "As", "As", "As", "Al", "As", "As", "As", "As", "As", "Ga", "Ga", "Ga", "As", "Ga", "Ga", "Al", "Al", "Al", "Al", "Al", "As", "As", "As", "As", "As", "Ga", "As", "Ga", "As", "Ga", "As", "Ga", "As", "Ga", "As", "Al", "Al", "Al", "Al", "Al", "As", "As", "As", "As", "As", "Ga", "As", "Ga", "As", "Ga", "As", "Ga", "As", "Ga", "As", "Al", "Al", "Al", "Al", "Al", "As", "As", "As", "As", "As", "Ga", "As", "Ga", "As", "Ga", "As", "Ga", "As", "Ga", "As", "Al", "Al", "Al", "Al", "Al", "As", "As", "As", "As", "As", "Ga", "As", "Ga", "As", "Ga", "As", "Ga", "As", "Ga", "As", "As", "As", "As", "As", "As", "Al", "Al", "Al", "Al", "Al", "Ga", "Ga", "Ga", "Ga", "As", "Ga", "As", "As", "As", "As", "As", "Al", "As", "As", "As", "Al", "Al", "Al", "As", "Al", "Si", "Si", "Co", "Si", "Co", "Co", "Si", "Co", "Co", "Co", "Si", "Si", "Si", "Si", "Si", "Si", "Co", "Si", "Co", "Si", "Co", "Co", "Co", "Co", "Co", "Co", "Co", "Si", "Si", "Co", "Co", "Si", "Co", "Si", "Si", "Si", "Si", "Si", "Si", "Si", "Si", "Si", "Co", "Co", "Co", "Co", "Co", "Co", "Co", "Co", "Co", "Co", "Co", "Co", "Si", "Si", "Si", "Si", "Si", "Si", "Si", "Si", "Si", "Si", "Si", "Si", "Co", "Co", "Co", "Co", "Co", "Co", "Co", "Co", "Co", "Co", "Co", "Co", "Si", "Si", "Si", "Si", "Si", "Si", "Si", "Si", "Si", "Si", "Si", "Si", "Co", "Co", "Co", "Co", "Co", "Co"], "cartesian_positions_angstrom": [[-5.152, -6.572, -17.15], [-3.15, -0.903, -17.12], [-9.146, 0.977, -17.131], [-7.148, -2.776, -17.131], [-11.174, -4.716, -17.095], [-5.134, 2.85, -17.088], [-6.694, -8.257, -17.069], [-2.714, -6.37, -17.082], [-4.723, -2.586, -17.075], [-8.725, -4.476, -17.06], [-6.701, 1.174, -17.01], [-0.674, -0.73, -16.991], [-2.046, -2.846, -16.22], [-6.07, -4.696, -16.246], [-3.754, -4.564, -16.227], [-7.699, -6.401, -16.219], [-8.071, -0.915, -16.227], [-9.793, -2.674, -16.212], [-4.055, -8.483, -16.224], [-4.058, 0.956, -16.202], [-1.716, 1.108, -16.188], [-10.068, -6.586, -16.186], [-7.707, 3.002, -16.138], [-5.711, -0.737, -16.155], [-3.876, -2.258, -15.023], [-9.925, -0.344, -15.007], [-5.835, -7.899, -14.98], [-7.893, -4.116, -14.977], [-4.226, 3.205, -14.892], [-7.855, 5.288, -14.789], [-5.818, 1.484, -14.775], [-6.315, -2.457, -14.786], [-2.388, -0.563, -14.725], [-8.35, 1.286, -14.723], [-10.279, -4.352, -14.66], [-4.31, -6.216, -14.606], [-8.915, -2.199, -14.142], [-1.315, -2.435, -14.07], [-5.261, -4.245, -14.089], [-2.927, -4.143, -14.078], [-4.878, -9.805, -14.073], [-9.15, -6.216, -14.077], [-3.187, 1.445, -14.023], [-7.273, -0.574, -14.038], [-6.773, 3.398, -14.042], [-3.232, -8.081, -13.996], [-6.817, -5.938, -13.983], [-4.793, -0.395, -13.849], [-5.02, 2.084, -12.5], [-8.112, 4.422, -12.414], [-6.275, -8.612, -12.174], [-5.945, -3.241, -12.056], [-2.294, -2.671, -11.994], [-8.107, -6.893, -12.011], [-4.15, -7.337, -11.898], [-7.832, -1.609, -11.938], [-10.057, -2.845, -11.919], [-4.325, -1.427, -11.697], [-6.004, 1.531, -10.195], [-1.993, -4.236, -10.114], [-2.095, 1.43, -10.033], [-10.043, -4.318, -10.008], [-7.973, 0.049, -10.102], [-3.968, -5.711, -10.044], [-0.077, 0.046, -10.066], [-6.007, -4.375, -9.921], [-8.037, -5.698, -9.902], [-4.102, 0.046, -9.828], [-6.033, 2.824, -8.085], [-2.009, -2.864, -8.053], [-5.993, -8.515, -8.029], [-10.03, -2.832, -8.034], [-6.041, -2.841, -8.024], [-8.045, 4.237, -8.077], [-8.025, -1.389, -8.066], [-3.992, -7.098, -8.016], [-8.029, -7.149, -7.968], [-4.024, -1.468, -7.947], [-8.029, -5.667, -6.022], [-6.022, 1.422, -6.022], [-8.029, 0.0, -6.022], [-10.037, -4.245, -6.022], [-4.015, -5.667, -6.022], [-6.022, -9.911, -6.022], [-4.015, 0.0, -6.022], [-6.022, -4.245, -6.022], [0.0, 0.0, -6.022], [-2.007, -4.245, -6.022], [-6.022, 2.833, -4.015], [-10.037, -2.833, -4.015], [-6.022, -8.5, -4.015], [-6.022, -2.833, -4.015], [-2.007, -2.833, -4.015], [-8.029, -7.089, -4.015], [-8.029, -1.422, -4.015], [-4.015, -7.089, -4.015], [-4.015, -1.422, -4.015], [-8.029, 4.245, -4.015], [-8.029, -5.667, -2.007], [-6.022, 1.422, -2.007], [-8.029, 0.0, -2.007], [-10.037, -4.245, -2.007], [-4.015, -5.667, -2.007], [-6.022, -9.911, -2.007], [-4.015, 0.0, -2.007], [-6.022, -4.245, -2.007], [0.0, 0.0, -2.007], [-2.007, -4.245, -2.007], [-6.022, 2.833, 0.0], [-10.037, -2.833, 0.0], [-6.022, -8.5, 0.0], [-6.022, -2.833, 0.0], [-2.007, -2.833, 0.0], [-8.029, -7.089, 0.0], [-8.029, -1.422, 0.0], [-4.015, -7.089, 0.0], [-4.015, -1.422, 0.0], [-8.029, 4.245, 0.0], [-8.029, -5.667, 2.007], [-6.022, 1.422, 2.007], [-8.029, 0.0, 2.007], [-10.037, -4.245, 2.007], [-4.015, -5.667, 2.007], [-6.022, -9.911, 2.007], [-4.015, 0.0, 2.007], [-6.022, -4.245, 2.007], [0.0, 0.0, 2.007], [-2.007, -4.245, 2.007], [-6.022, 2.833, 4.015], [-10.037, -2.833, 4.015], [-6.022, -8.5, 4.015], [-6.022, -2.833, 4.015], [-2.007, -2.833, 4.015], [-8.029, -7.089, 4.015], [-8.029, -1.422, 4.015], [-4.015, -7.089, 4.015], [-4.015, -1.422, 4.015], [-8.029, 4.245, 4.015], [-8.029, -5.667, 6.022], [-6.022, 1.422, 6.022], [-8.029, 0.0, 6.022], [-10.037, -4.245, 6.022], [-4.015, -5.667, 6.022], [-6.022, -9.911, 6.022], [-4.015, 0.0, 6.022], [-6.022, -4.245, 6.022], [0.0, 0.0, 6.022], [-2.007, -4.245, 6.022], [-4.02, -7.112, 7.964], [-4.024, -1.466, 7.984], [-8.013, 4.227, 8.004], [-8.023, -7.05, 8.062], [-8.05, -1.435, 8.07], [-6.036, -8.494, 8.016], [-6.014, 2.843, 8.02], [-1.992, -2.847, 8.038], [-10.048, -2.859, 8.045], [-6.034, -2.847, 8.092], [-4.09, -5.602, 9.857], [-4.03, 0.031, 9.891], [-8.129, 0.06, 10.029], [-7.982, 5.627, 10.007], [-1.981, 1.322, 9.924], [-7.967, -5.623, 10.105], [-6.068, 1.382, 10.005], [-2.089, -4.204, 10.077], [-10.018, -4.24, 10.093], [-6.004, -4.126, 10.213], [-4.28, -7.085, 11.731], [-6.117, 2.906, 11.881], [-7.87, -7.282, 11.921], [-4.112, -1.183, 11.988], [-8.255, 4.185, 12.019], [-10.326, -2.739, 12.011], [-5.965, -8.87, 12.069], [-2.275, -2.888, 12.241], [-8.093, -1.256, 12.416], [-5.015, -3.52, 12.512], [-4.808, -6.086, 13.87], [-2.824, -0.334, 13.944], [-7.258, 3.146, 13.973], [-6.845, -2.378, 14.044], [-5.216, -0.685, 14.016], [-3.187, -4.292, 14.014], [-8.886, 1.474, 14.068], [-7.3, -6.339, 14.075], [-5.28, -10.017, 14.05], [-9.292, -2.506, 14.065], [-10.922, -4.177, 14.107], [-4.901, 3.412, 14.128], [-8.175, 5.093, 14.665], [-6.148, 1.281, 14.692], [-8.184, -4.414, 14.766], [-10.241, -0.566, 14.749], [-5.789, -4.2, 14.772], [-6.121, -8.113, 14.823], [-7.844, -0.434, 14.786], [-4.09, -2.448, 14.894], [-3.819, 1.508, 14.918], [-1.803, -2.256, 14.939], [-3.808, -7.943, 15.008], [-9.87, -6.058, 14.995], [-7.974, 1.861, 16.151], [-6.005, -1.918, 16.158], [-3.993, -5.665, 16.164], [-6.418, -5.894, 16.193], [-4.4, -0.234, 16.199], [-1.957, -0.016, 16.182], [-9.967, -3.784, 16.2], [-2.386, -4.004, 16.236], [-7.996, -7.578, 16.226], [-4.419, -9.683, 16.247], [-6.443, 3.535, 16.234], [-8.414, -2.112, 16.238], [-7.025, 0.004, 17.024], [-5.034, -3.784, 17.035], [-3.015, 1.89, 17.058], [-0.996, -1.865, 17.059], [-3.011, -7.521, 17.077], [-9.037, -5.651, 17.087], [-9.371, -0.161, 17.085], [-5.368, 1.726, 17.085], [-7.358, -3.941, 17.092], [-5.369, -7.697, 17.115], [-11.388, -5.809, 17.126], [-3.362, -2.048, 17.117], [-7.209, -6.213, 18.388], [-5.207, -9.995, 18.395], [-7.213, 3.22, 18.391], [-5.214, -0.554, 18.366], [-3.203, -4.33, 18.372], [-9.213, -2.44, 18.388], [-4.776, 3.442, 18.449], [-2.766, -0.332, 18.437], [-8.786, 1.552, 18.424], [-6.782, -2.224, 18.436], [-4.778, -5.997, 18.443], [-10.79, -4.108, 18.458], [-6.149, -8.124, 19.274], [-8.151, 5.096, 19.277], [-6.149, 1.315, 19.258], [-4.149, -2.459, 19.262], [-10.162, -0.567, 19.262], [-8.154, -4.347, 19.275], [-9.818, -6.062, 19.323], [-3.802, 1.492, 19.3], [-1.789, -2.288, 19.298], [-7.817, -0.398, 19.296], [-5.813, -4.174, 19.305], [-3.797, -7.95, 19.314], [-7.973, -7.559, 20.596], [-1.954, -0.006, 20.582], [-7.975, 1.881, 20.578], [-5.976, -1.888, 20.584], [-3.96, -5.678, 20.579], [-9.975, -3.791, 20.604], [-6.394, 3.552, 20.649], [-4.399, -0.222, 20.634], [-2.386, -4.007, 20.628], [-8.412, -2.115, 20.654], [-6.406, -5.89, 20.656], [-4.386, -9.67, 20.654], [-9.037, -5.658, 21.502], [-3.021, 1.904, 21.471], [-1.008, -1.874, 21.464], [-7.037, 0.018, 21.469], [-5.027, -3.76, 21.457], [-3.013, -7.552, 21.48], [-5.356, 1.731, 21.501], [-3.357, -2.053, 21.483], [-9.386, -0.172, 21.495], [-7.38, -3.945, 21.518], [-5.36, -7.721, 21.515], [-11.376, -5.823, 21.524]]}}], "notes_on_the_results": {"notes": ["the chemical potentials given are in the middle of the range that the two crystals allow; the search could add or remove atoms at those, as if from a reservoir, and the interface energy includes what that gained; had the two crystals been their only source, with pure elements left over, the same cells would give about 2.1 J/m², or less if those elements reacted in turn"]}, "run_times": ["structure search with the learned potential PET-MAD, 4 runs (207 to 274 atoms): 1,040 to 1,827 s each on 16 vCPUs (AMD EPYC, Intel Xeon).", "r²SCAN relaxation in our DFT code, 2 runs (274 atoms): 343 to 428 s each on 60 vCPUs (AMD EPYC, Intel Xeon).", "r²SCAN single point in our DFT code (274 atoms): 1,077 s on 60 vCPUs (Intel Xeon).", "r²SCAN single point in our DFT code (274 atoms): 300 s on 60 vCPUs (AMD EPYC)."]}